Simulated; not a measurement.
{"formula": "ZnMnAlS4", "space_group": "Imma", "property": "lattice thermal conductivity", "of": {"temperature_K": 300}, "method": {"name": "the phonons' Boltzmann equation with three-phonon, four-phonon and isotope scattering but none by electrons or spins, and wave-like tunnelling between branches, on forces from r²SCAN", "program": "The DFT code, phono3py 4.13 and FourPhonon 1.3, with our own scripts for the force constants", "known_error": "In our test on six metals, against the lattice's part in published calculations that have the electrons' scattering, three came within 15% and three were about 2 to 4 times too high, and four carbides and nitrides that we checked for their high values were 4 to 9 times too high."}, "notes": ["The crystal is taken as perfectly ordered, and any mixing of its elements on one kind of site, as in a solid solution, would usually lower the conductivity, and greatly if their masses differ widely.", "The conductivity is a mean over directions, for the perfect lattice as it is at 0 K, whether or not that survives to this temperature.", "The force constants were fitted to the forces in 98 randomly displaced supercells, without the long-range forces of Born charges, which need a gap.", "The forces are those of the ferromagnetic state that was calculated, at 0 K. Heat that the spins carry is left out, and so is their scattering of phonons. That scattering would lower the lattice's part, above all where the spins are disordered.", "In r²SCAN the crystal has no gap, or one of under 0.1 eV. Heat that electrons carry, which is most of a good metal's, is left out, and so is their scattering of phonons. In our test, InAs, InSb and black phosphorus, whose calculated gaps are under 0.1 eV, came within 13% of their measured conductivities. Cu, TiC and θ-TaN came within 15% of the lattice's part in published calculations that have that scattering, but W was 4 times as high. Al was about 2 to 3.5 times as high as published even without it. TiN, HfN, TaC and NbC, which were checked for their high values, were 4 to 9 times as high as published lattice parts.", "The strongest bonds set the cubic forces' share, which says little of a loosely held atom.", "The carriers' medians are weighted by the heat that each mode carries, and that of the free path needn't be the product of the other two. These medians follow whichever modes still carry the heat, so more scattering can raise them.", "Branches are counted from the lowest at each wavevector.", "The phonons' mesh has 490 wavevectors, and a listed mode's share of the heat is that of all its equivalent wavevectors together. The modes nearest Γ also stand for the longer waves that the mesh misses, so their shares, and those of the lowest frequencies, depend on the mesh.", "Tunnelling between branches is in the conductivity, and is left out of the shares of the heat and of the medians.", "An element's sites are numbered in the order in which the structure lists them.", "The heat capacity and the diffusivity too are the vibrations' alone.", "The supercells' electrons are smeared by 0.2 eV, which weakens any anomaly that comes from the Fermi surface.", "Wavevectors q are in the reciprocal axes of the conventional cell.", "The remaining notes are on the crystal's structure and ground state.", "Without a U, r²SCAN can turn an insulating sulfide or selenide with moments into a metal, as r²SCAN did GaV₄S₈ in our tests, though most such metals had no gap in HSE06 either.", "r²SCAN can give a metal moments that are too large, or that the real one lacks, and can choose the wrong order."], "values": {"conductivity_W_per_m_K": 7.7, "conductivity_by_axis_W_per_m_K": {"a": 7.3, "b": 7.6, "c": 8.1}, "isotopically_pure_conductivity_W_per_m_K": 7.7, "conductivity_in_100_nm_grains_W_per_m_K": 4.3, "conductivity_by_axis_within_one_100_nm_grain_W_per_m_K": {"a": 4.0, "b": 4.4, "c": 4.4}, "frequency_below_which_heat_is_carried_in_100_nm_grains_cm-1": {"50%": 75, "90%": 194}, "percent_of_heat_by_the_lowest_three_branches_in_100_nm_grains": 70, "lattice_thermal_diffusivity_mm2_per_s": 3.8, "isochoric_heat_capacity_MJ_per_m3_K": 2.03, "heat_carriers": {"median_free_path_nm": 65, "median_speed_km_per_s": 3.5, "median_lifetime_ps": 19, "percent_of_heat_capacity_that_carries_half_the_heat": 0.52}, "frequency_below_which_heat_is_carried_cm-1": {"50%": 60, "90%": 155}, "percent_of_heat_by_frequency_cm-1": {"0 to 40": 27, "40 to 60": 23, "60 to 80": 22, "80 to 100": 12, "100 to 120": 2, "120 to 140": 2, "140 to 160": 3, "160 to 180": 2, "180 to 200": 2, "over 200": 5}, "percent_of_heat_by_branch": {"1": 22, "2": 37, "3": 25, "4": 2, "5": 1, "6": 0, "7 to 42": 14}, "modes_that_carry_the_most_heat": [{"branch": 1, "at": "q = (0, 0, 1/5)", "equivalent_wavevectors": 2, "frequency_cm-1": 26, "speed_km_per_s": 3.8, "lifetime_ps": 180, "percent_of_heat": 4.2}, {"branch": 2, "at": "q = (0, 1/7, 0)", "equivalent_wavevectors": 2, "frequency_cm-1": 27, "speed_km_per_s": 4.0, "lifetime_ps": 140, "percent_of_heat": 3.6}, {"branch": 2, "at": "q = (1/7, 0, 0)", "equivalent_wavevectors": 2, "frequency_cm-1": 26, "speed_km_per_s": 3.8, "lifetime_ps": 150, "percent_of_heat": 3.6}, {"branch": 2, "at": "q = (1/7, 1/7, 1/5)", "equivalent_wavevectors": 8, "frequency_cm-1": 44, "speed_km_per_s": 3.7, "lifetime_ps": 48, "percent_of_heat": 3.3}, {"branch": 3, "at": "q = (1/7, 0, 0)", "equivalent_wavevectors": 2, "frequency_cm-1": 42, "speed_km_per_s": 6.2, "lifetime_ps": 51, "percent_of_heat": 3.2}, {"branch": 3, "at": "q = (1/7, 0, 1/5)", "equivalent_wavevectors": 4, "frequency_cm-1": 62, "speed_km_per_s": 6.3, "lifetime_ps": 28, "percent_of_heat": 3.2}, {"branch": 3, "at": "q = (0, 1/7, 1/5)", "equivalent_wavevectors": 4, "frequency_cm-1": 62, "speed_km_per_s": 6.3, "lifetime_ps": 27, "percent_of_heat": 3.1}, {"branch": 2, "at": "q = (0, 0, 1/5)", "equivalent_wavevectors": 2, "frequency_cm-1": 26, "speed_km_per_s": 3.8, "lifetime_ps": 120, "percent_of_heat": 3.0}], "heat_capacity_weighted_anharmonic_linewidth_percent_of_frequency": 1.9, "cubic_forces_at_classical_thermal_displacements_percent_of_harmonic": 19, "four_phonon_percent_of_heat_carrying_phonons_scattering": 5, "tunnelling_percent_of_conductivity": 5}, "structure": {"cell": {"a": 7.153, "b": 7.178, "c": 9.914}, "sites": [["Zn", "4e", 0, 0.25, 0.626], ["Mn", "4c", 0.25, 0.25, 0.25], ["Al", "4a", 0, 0, 0], ["S", "8h", 0, 0.0151, 0.2407], ["S", "8i", 0.2291, 0.25, 0.0068]], "relaxed_in": "r²SCAN", "starting_structure": "a calculated one from the Alexandria database"}, "ground_state": {"method": "r²SCAN", "program": "dft", "energy_above_hull_meV_per_atom": 23, "magnetic_order": "ferromagnetic"}, "notes_on_the_results": {"notes": ["The conductivity would be 5% higher without four-phonon scattering, and unchanged in the relaxation-time approximation.", "Our own correction for the longest sound waves, which phono3py's mesh samples poorly, gives 16% of the conductivity.", "The grains' walls are taken to scatter every phonon. The conductivity in grains includes 0.37 W/(m K) of tunnelling, which was calculated again with the walls' scattering added to the modes' widths. The values by axis within one grain include tunnelling.", "Tunnelling isn't calculated again for the mean values without four-phonon scattering and with one isotope of each element, but is held at 0.37 W/(m K).", "By the fitted force constants, the lowest optical mode at Γ is 110 cm⁻¹, with 45% of its kinetic energy on Zn, 27% on S (16% on S1 and 10% on S2) and 21% on Mn; and the lowest mode of the waves that double the cell, at q = (1/2, 0, 1/2), is 63 cm⁻¹, moving the atoms mostly along b, with 45% of its kinetic energy on S (23% on S2 and 22% on S1), 22% on Zn, 20% on Mn and 13% on Al. A mode can be low because its atoms are heavy, so these shares needn't show which atom is held most loosely.", "A separate calculation of its harmonic spectrum, by frozen waves, found no imaginary mode at its own wavevectors."]}, "run_times": {"this_property": ["Drawing of randomly displaced supercells: 2 s on 4 vCPUs (AMD EPYC).", "r²SCAN single point, 104 runs (spin-polarised): from 21 s (42 atoms, 24 k-points) to 91 s (70 atoms, 36 k-points) on 16 vCPUs, summing to 73 min.", "phono3py and FourPhonon, phonon Boltzmann transport with three-phonon scattering and randomly sampled four-phonon processes, after a fit of force constants to given forces (14 atoms, 490 three-phonon q-points): 3.4 min on 16 vCPUs (AMD EPYC).", "Together these used 20 vCPU-hours."]}}